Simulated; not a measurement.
{"formula": "LiAg2PO4", "space_group": "I-4", "property": "spin–orbit splittings at the band edges", "method": {"name": "r²SCAN with spin–orbit coupling", "program": "dft", "known_error": "In our tests on 11 semiconductors with no atom heavier than tellurium, r²SCAN's split-off energies were typically 5% under the measured ones (in Carrier and Wei, arXiv:cond-mat/0403409), while its gaps are usually too narrow, and its spin splittings have had only one test against measurement (Sakano et al., arXiv:1205.3005)."}, "notes": ["The bands, and so the gap, were made self-consistent with spin–orbit coupling, with no atom moved.", "Coordinates of k are in the reciprocal axes of the conventional cell.", "The remaining notes are on the crystal's structure and ground state.", "r²SCAN puts Cu's and Ag's filled d levels too high, so such a compound's gap is typically 0.8 to 1.5 eV too narrow, and can close."], "structure": {"cell": {"a": 4.894, "c": 8.171}, "sites": [["Li", "2a", 0, 0, 0], ["Ag", "2b", 0, 0, 0.5], ["Ag", "2c", 0, 0.5, 0.25], ["P", "2d", 0, 0.5, 0.75], ["O", "8g", 0.1399, 0.2832, 0.8594]], "relaxed_in": "r²SCAN", "starting_structure": "a calculated one from the Alexandria database"}, "values": {"r²SCAN_gap_without_the_coupling_eV": 1.55, "r²SCAN_gap_with_the_coupling_eV": 1.51, "valence_top_at": "near k = (0.54, 0.08, 0.04)", "conduction_bottom_at": "Γ", "valence_spin_splitting_meV": 23, "conduction_spin_splitting_meV": 0, "conduction_spin_splitting_coefficient_α_eV_Å": "under 0.05"}, "ground_state": {"method": "r²SCAN", "program": "dft", "energy_above_hull_meV_per_atom": 10, "magnetic_order": "none"}, "notes_on_the_results": {"notes": ["Without the coupling, neither edge is a threefold level that lies clear of the other bands, so no split-off energy is given.", "Spins at the valence edge: the band's two branches lie 23 meV apart. The edge is a valley away from the k-points at which time reversal makes them meet, so it has no linear coefficient. Of such points the band comes nearest to the edge at the zone-boundary point k = (0.5, 0, 0.5), 48 meV lower, near which its branches part by 2αk, with α of 0.13 eV Å along [2 −1 1] and under 0.05 across it.", "Spins at the conduction edge: the band's two branches lie within 1 meV of each other. Near Γ they have no splitting that is linear in k, or one with a coefficient under 0.05 eV Å. The fit gives about 0.005, which is too small to be resolved here."]}, "run_times": {"this_property": ["r²SCAN+SOC single point with band energies (8 atoms, 5×5×5 k-mesh, with a search for the band edges over many further k-points): 9 s on 16 vCPUs (AMD EPYC)."]}}